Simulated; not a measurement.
{"formula": "CaMoSbO6", "space_group": "C2/c", "property": "refractive index and optical absorption", "method": {"name": "r²SCAN+U by independent particles, moved to HSE06's gap, without excitons, local fields, phonons or spin–orbit coupling", "program": "dft", "known_error": "We have no test on magnets, and in our tests on 54 other crystals with direct gaps over 1.2 eV, it missed the refractive index measured below the gap by 3% on average."}, "notes": ["Those differ slightly, which adds to the error of any difference between the runs, and can by itself fail a check.", "In a magnet one shift for all transitions is crude, and those within an ion's own shell, which colour many such crystals, are missing. If p, d or f levels of Sb form a band edge, spin–orbit coupling mixes them, which can brighten a weak or forbidden transition, though not one that parity forbids, and can shrink the spread between polarisations.", "Spin–orbit coupling, which is left out, may change the gap and this spectrum.", "The onsets share the error of HSE06's gap. In our one test on a magnet of a 4d or 5d metal HSE06's gap was about 2 eV wider than the measured one, and in 44 magnetic insulators of 3d metals it missed by 0.7 eV on average.", "The remaining notes are on the crystal's structure and ground state.", "The gap in r²SCAN+U may be too narrow, but a U on Mo or W can also open a gap in a crystal that is really a metal.", "r²SCAN+U can choose the wrong magnetic order, or give one to a crystal that really has none.", "A U can give moments to a compound with one d electron that really has none, as it does the metal SrVO₃, and VO₂, whose ions really pair.", "With a U, an order of the d orbitals can distort a crystal far more than it really does."], "caution": "Some of these results are doubtful; see the notes after them.", "values": {"refractive_index_at_long_wavelengths": 2.09, "electronic_permittivity": 4.36, "refractive_index_at_589_nm": 2.21, "refractive_index_at_589_nm_by_polarisation": {"at 18° from c": 2.02, "at 19° from a": 2.27, "along b": 2.32}, "birefringence_at_long_wavelengths": 0.204, "birefringence_at_589_nm": 0.302, "abbe_number": null, "onset_of_direct_absorption_at_1_per_μm_eV": 2.41, "onset_above_band_gap_eV": 0.64, "onset_of_direct_absorption_at_10_per_μm_eV": 4.02, "direct_absorption_at_589_nm_per_μm": 0.48, "efficiency_of_an_ideal_solar_cell_0.5_μm_thick_by_direct_absorption_percent": 12.7}, "structure": {"cell": {"a": 5.164, "b": 9.353, "c": 9.93, "beta": 91.25}, "sites": [["Ca", "4a", 0, 0, 0], ["Mo", "4e", 0, 0.3372, 0.25], ["Sb", "4e", 0, 0.6599, 0.25], ["O", "8f", 0.1274, 0.4955, 0.1408], ["O", "8f", 0.1843, 0.1799, 0.141], ["O", "8f", 0.1903, 0.1902, 0.6434]], "relaxed_in": "r²SCAN+U (U = 2.7 eV on Mo)", "starting_structure": "a calculated one from the Alexandria database"}, "ground_state": {"method": "r²SCAN+U", "program": "dft", "energy_above_hull_meV_per_atom": 101, "magnetic_order": "antiferromagnetic"}, "notes_on_the_results": {"notes": ["Every transition is moved up by 0.40 eV, which makes the least direct gap 1.87 eV, as in HSE06. The band gap in HSE06 is 1.77 eV, and without phonons nothing is absorbed between the two.", "The transition across r²SCAN+U's least direct gap is forbidden or nearly so: its Kane energy 2|p|²/m is under 0.01 eV. The first transition at that point whose mean Kane energy is 1 eV or more lies 2.40 eV higher.", "Direct absorption that is under 1 per μm, but can still matter in a thick piece, begins at the least direct gap of 1.87 eV.", "Some polarisation reaches 1 per μm at 2.05 eV, but from 2.22 to 2.39 eV none does, and only at 3.44 eV do they all. The first polarisation lies along a and the last at 18° from c, 74° apart. In between, the strongest absorption falls back to 0.33 per μm, at 2.36 eV.", "Up to 9 eV, the mean ε₂, smoothed, has peaks of 0.76 at 2.7 eV, 4.1 at 5.2 eV and 5.6 at 8.3 eV.", "Light of 589 nm lies above the direct gap, so the index there is the real part of a complex one, which we haven't tested and which can change fast with the wavelength. The mean index rises by 0.0748 from 656 to 486 nm, for an Abbe number of 16.1, which doesn't count, since the crystal absorbs at or near those wavelengths.", "Sunlight (AM1.5G) offers 20.4 mA/cm² above the band gap of 1.77 eV, of which a film 500 nm thick on a mirror, with no reflection at its front, absorbs 9.5 by direct transitions. With only the radiative loss of a perfect absorber with that gap, a film's efficiency would be 12.7%.", "A weaker band lies below the main absorption, and the onset at 1 per μm may be either's.", "HSE06 can hold up moments and open a false gap in a compound of a 4d or 5d metal that is really a metal, as many ruthenates and molybdates are.", "The remaining notes are on the crystal's structure and ground state.", "The crystal's relaxation began in space group P-31c with 18 atoms in the primitive cell, and didn't keep that symmetry."]}, "run_times": {"this_property": ["HSE06 single point with band energies (36 atoms, 16 k-points, bands at 5 k-points, spin-polarised): 2.0 min on 16 vCPUs (AMD EPYC).", "PBEsol+U single point, 2 runs (36 atoms, 6 k-points, spin-polarised): 14 s each on 4 vCPUs (AMD EPYC).", "PBEsol+U search for the lowest filling of the orbitals (36 atoms, 6 k-points, spin-polarised, light settings): 2.5 min on 4 vCPUs (AMD EPYC).", "HSE06 single point with band energies (36 atoms, 16 k-points, bands at 5 k-points, spin-polarised): 14 min on 16 vCPUs (AMD EPYC).", "r²SCAN+U single point with independent-particle optics, 2 runs (36 atoms, 96 k-points, spin-polarised): 85 s (1 k-point for the optics, 86 empty bands) and 49 min (144 empty bands) on 16 vCPUs (AMD EPYC).", "Together these used 18 vCPU-hours."]}}